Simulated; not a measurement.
{"formula": "BaTi4O9", "space_group": "Pmmn", "property": "the electronic and static permittivities, Born charges and optical vibrations at Γ", "method": {"name": "the dielectric response, starting from the crystal as relaxed in BLYP", "program": "our DFT code", "run_in": "BLYP", "as_run": ["Our DFT code calculated the response to a field and the vibrations at Γ by perturbation theory in BLYP, for the relaxed crystal."], "by_quantity": ["birefringence: BLYP, of the electrons alone, at long wavelengths; in size", "refractive index: BLYP, of the electrons alone, at long wavelengths"], "in_general": "Perturbation theory gives the electronic permittivity and, except in most magnets, the Born charges. Where it can't take the ground state's functional, another stands in. Harmonic vibrations give the ions' part. Against measurements, r²SCAN's electronic permittivity was typically 5% off (HSE06's 2%), at worst 31% high or 66% low, and the top frequency 3%. Across 120 crystals, r²SCAN's static permittivity was typically 4% off below 20, and 21% above. Our DFT code gives the electrons' response and force constants. A repeat uses VASP. Our own scripts take slopes where runs give only forces or Berry phases, impose symmetry and sum rules, find the modes, and apply Gonze and Lee's formulas."}, "notes": ["Our DFT code calculated the response to a field and the vibrations at Γ by perturbation theory in BLYP, for the relaxed crystal."], "values": {"electronic_permittivity": 5.62, "static_permittivity": 74.3, "refractive_index": 2.37, "birefringence": 0.066, "lowest_optical_vibration_at_Γ_in_cm⁻¹": 37, "highest_vibration_at_Γ_without_the_longitudinal_shift_in_cm⁻¹": 830, "highest_vibration_at_Γ_with_the_longitudinal_shift_in_cm⁻¹": 887}, "structure": {"origin_choice": 2, "cell": {"a": 3.827, "b": 14.847, "c": 6.475}, "sites": [["Ba", "2a", 0.25, 0.25, 0.2258], ["Ti", "4e", 0.25, 0.5394, 0.6969], ["Ti", "4e", 0.25, 0.6282, 0.2461], ["O", "2b", 0.25, 0.75, 0.1685], ["O", "4e", 0.25, 0.011, 0.3442], ["O", "4e", 0.25, 0.0979, 0.7621], ["O", "4e", 0.25, 0.599, 0.9331], ["O", "4e", 0.25, 0.65, 0.5389]], "relaxed_in": "BLYP", "starting_structure": "a calculated one from the Materials Project"}, "notes_on_the_results": {"notes": ["Electronic permittivity ε∞, with the ions held: 5.77 along a, 5.46 along b and 5.63 along c, with a mean of 5.62. Well below the gap and above the vibrations, the mean gives a refractive index of 2.370, and the birefringence is 0.066.", "Born charges in e, as means over directions, with their range over an element's sites: Ba +2.91, Ti +5.02 to +6.44, O −3.23 to −2.68.", "Static permittivity, with the ions free and the cell held: 109 along a, 47.1 along b and 66.4 along c, with a mean of 74.3. Of the 68.7 that the ions add to the mean, 19.7 comes from the vibration at 90 cm⁻¹ (kinetic energy 72% Ti and 28% O), 11.2 from that at 49 cm⁻¹ (68% Ba, 19% O and 13% Ti) and 6.17 from that at 51 cm⁻¹ (70% Ba, 16% O and 13% Ti). The polar vibrations' mean frequency, weighted by what each adds and taken over inverse squares, is 78 cm⁻¹.", "Optical vibrations at Γ, without the longitudinal shift, run from 37 to 830 cm⁻¹, and number 81. The lowest one's kinetic energy is 93% Ba, and the highest one's 88% O and 12% Ti. With the field that a long polar wave brings, the highest frequency in any direction is 887 cm⁻¹, and that vibration's kinetic energy is 80% O and 20% Ti."]}, "run_times": {"this_calculation": ["Our DFT code, BLYP DFPT Γ-point phonons, permittivity and Born charges with their ground state (28 atoms, 48 k-points, further k-points of its own for the field's response): 1.9 min on 16 vCPUs (Intel Xeon).", "Our DFT code, BLYP DFPT Γ-point phonons with their ground state (28 atoms, 160 k-points): 1.7 min on 16 vCPUs (AMD EPYC).", "Together these used 59 vCPU-minutes."]}}